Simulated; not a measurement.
{"formula": "La2ScCrS6", "space_group": "P2_1/c", "property": "a calculation that gave no result", "of": {"calculation": "magnetocrystalline anisotropy", "settings": {"functional": "r2SCAN", "self-consistent": false}}, "method": {"name": "magnetocrystalline anisotropy, for the crystal as relaxed in r²SCAN", "program": "dft"}, "notes": ["The remaining notes are on the crystal's structure and ground state.", "r²SCAN can choose the wrong magnetic order, or give one to a crystal that really has none."], "caution": "The crystal's structure or ground state is in some doubt; see the notes after the results.", "structure": {"cell": {"a": 6.489, "b": 7.056, "c": 11.411, "beta": 124.03}, "sites": [["La", "4e", 0.2829, 0.0917, 0.7513], ["Sc", "2a", 0, 0, 0], ["Cr", "2d", 0.5, 0, 0.5], ["S", "4e", 0.1537, 0.021, 0.2576], ["S", "4e", 0.2425, 0.6856, 0.0504], ["S", "4e", 0.3735, 0.199, 0.0516]], "relaxed_in": "r²SCAN", "starting_structure": "a calculated one from the Alexandria database"}, "ground_state": {"method": "r²SCAN", "program": "dft", "energy_above_hull_meV_per_atom": 13, "magnetic_order": "antiferromagnetic"}, "notes_on_the_results": {"notes": ["The anisotropy is not settled, since second variation comes out unstable, and self-consistent runs alone aren't made for an order of so low a symmetry. The finest k-mesh has 24 points, with a smearing of 0.05 eV. An unstable response may be the method's fault, or the calculated collinear order may be no minimum.", "The remaining notes are on the crystal's structure and ground state.", "Without a U, the gap in r²SCAN of a compound with moments on an open d shell can be several times too narrow."]}, "run_times": {"this_calculation": ["r²SCAN single point with force-theorem magnetic anisotropy, stopped by an error, 3 runs (20 atoms, 24 k-points, spin-polarised): 53 s to 1.7 min each on 16 vCPUs (AMD EPYC), summing to 3.6 min.", "r²SCAN single point (20 atoms, 24 k-points, spin-polarised): 27 s on 16 vCPUs (AMD EPYC).", "pymatgen, Ewald sums of magnetic dipoles: 1 s on 4 vCPUs (AMD EPYC).", "Together these used 65 vCPU-minutes."]}}